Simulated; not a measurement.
{"formula": "Ta4Fe7Si6", "space_group": "Im-3m", "property": "Bader charges", "method": {"name": "r²SCAN, with Bader's analysis of the density", "program": "our DFT code", "known_error": "In our tests on over 100 crystals, our DFT code's and VASP's mean charges of an element differed by 0.01 e in the median, and by about 0.3 e at most, in perchlorates, where our DFT code's match a calculation with all the electrons."}, "notes": ["Sites are numbered by element in the order of the structure's list, and are given only where an element's atoms differ by 0.05 e or more.", "A range is over the atoms of one site, which the magnetic order or its distortion makes unlike.", "A Bader charge is not an oxidation state: in a salt it's usually smaller, and in an alloy it also counts how the atoms share the space.", "Our own script averages the atoms' charges, and gives any maximum of the density on a bond between two like atoms of a non-metal or metalloid to those atoms.", "Electrons between the atoms, as in an electride, count as an atom's unless the density has a maximum there.", "The values leave out spin–orbit coupling.", "The remaining notes are on the crystal's structure and ground state.", "r²SCAN puts the magnetic metals Cr, Fe and Co too low in energy beside many of their compounds, so one that has been made can seem unstable, most of all where that element is among its competing phases.", "r²SCAN can give a metal moments that are too large, or that the real one lacks, and can choose the wrong order."], "caution": "The crystal's structure or ground state is in some doubt; see the notes after the results.", "values": {"mean_charges_e": {"Ta": 1.33, "Fe": -0.36, "Si": -0.47}, "charges_of_unlike_sites_e": {"Fe1": -0.52, "Fe2": -0.33, "Si": {"from": -0.5, "to": -0.4}}, "mean_basin_volumes_Å3": {"Ta": 13.1, "Fe": 11.6, "Si": 13.7}}, "structure": {"cell": {"a": 7.563}, "sites": [["Ta", "8c", 0.25, 0.25, 0.25], ["Fe", "2a", 0, 0, 0], ["Fe", "12d", 0.25, 0, 0.5], ["Si", "12e", 0.3138, 0, 0]], "relaxed_in": "r²SCAN", "starting_structure": "a calculated one from the Alexandria database"}, "ground_state": {"method": "r²SCAN", "program": "our DFT code", "energy_above_hull_meV_per_atom": 104, "magnetic_order": "antiferromagnetic"}, "notes_on_the_results": {"notes": ["The remaining notes are on the crystal's structure and ground state.", "In its magnetic order, a distortion strains the crystal by up to 0.4% and shifts atoms by up to 0.03 Å, which is averaged out in the structure that is given."]}, "run_times": {"this_property": ["Our DFT code, r²SCAN single point with Bader charges (34 atoms, 256 k-points, spin-polarised): 3.2 min on 16 vCPUs (Intel Xeon)."]}}